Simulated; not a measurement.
{"formula": "SrIn2PaI8", "space_group": "P2/m", "property": "altermagnetism and spin splitting", "method": {"name": "r²SCAN+rVV10", "program": "dft", "known_error": "Its classing of a given order agreed with a second analysis for all 137 antiferromagnets in our tests, so it is as sure as the calculated order and structure."}, "notes": ["These values belong to the calculated collinear order, which may well not be the real one, and another order would have others.", "In the calculated order, spins are opposed in all of the Pa–Pa pairs at 7.42 Å and in none at 7.95 Å. The real crystal's pattern can be another.", "The values leave out spin–orbit coupling.", "The remaining notes are on the crystal's structure and ground state.", "Few compounds of Pa have been made, so a missing competing phase is likelier than usual.", "A partly filled 5f shell has several states in r²SCAN, and a calculation can end in one that is up to 0.1 eV per atom above the lowest, with another gap and another ranking of the magnetic orders.", "The moments on protactinium are the spins alone, without the orbital moment, which opposes the spin and is usually as large or larger. The real moments on protactinium, and their order, may be quite different, or they may vanish.", "r²SCAN puts the filled 5f levels of protactinium too high and the empty ones too low, so the real gap may be much wider than r²SCAN's, as it was by 1.5 to 2 eV in our tests of three dioxides.", "With spin–orbit coupling a gap in r²SCAN+rVV10 is usually too narrow, so it needn't be nearer the real one than the gap without.", "r²SCAN+rVV10 can choose the wrong magnetic order, or give one to a crystal that really has none."], "caution": "The crystal's structure or ground state is in some doubt; see the notes after the results.", "structure": {"cell": {"a": 7.422, "b": 9.342, "c": 7.954, "beta": 91}, "sites": [["Sr", "1a", 0, 0, 0], ["In", "2l", 0.5, 0.2474, 0.5], ["Pa", "1b", 0, 0.5, 0], ["I", "2m", 0.2424, 0, 0.3423], ["I", "2n", 0.203, 0.5, 0.3263], ["I", "4o", 0.2511, 0.2672, 0.8649]], "relaxed_in": "r²SCAN+rVV10", "starting_structure": "a calculated one from the Alexandria database"}, "values": {"is_altermagnet": false, "largest_spin_moment_within_a_sphere_μB": 1.04}, "ground_state": {"method": "r²SCAN+rVV10", "program": "dft", "energy_above_hull_meV_per_atom": 71, "magnetic_order": "antiferromagnetic", "kind_of_order_is_decided_in_this_method": false}, "notes_on_the_results": {"notes": ["It isn't an altermagnet, since a translation takes one spin's atoms to the other's, which makes the two spins' bands the same at every k-point. None of the orders that were searched is one.", "The remaining notes are on the crystal's structure and ground state.", "The magnetic order is undecided, since the lowest states are too close to rank with confidence. The spins lie 7.4 Å or more apart and hardly couple, so they would be paramagnetic at all but the lowest temperatures.", "The gap depends on the order: in r²SCAN+rVV10 and on the same k-points, another state, with a net moment of 1.0 μB per formula unit, has a gap that is 0.06 eV narrower.", "The ground state's band edges weren't searched for again with spin–orbit coupling, so its gap with that may be too wide."]}}